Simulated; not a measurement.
{"formula": "MgPdSn2", "space_group": "Cmcm", "property": "electric field gradients and quadrupole couplings", "method": {"name": "r²SCAN", "program": "our DFT code", "known_error": "In our tests on 74 crystals, 83 quadrupole couplings of various elements lay typically 10% from the measured ones, and within 25% four times in five, though small ones can be far off."}, "notes": ["The gradients are for atoms at rest. Vzz is the tensor's principal value of largest size. A coupling is the size of eQVzz/h, for the isotope's tabulated quadrupole moment Q (Stone, IAEA, INDC(NDS)-0833, 2021).", "Spin–orbit coupling is left out, which can move the gradients at and beside Sn. In our tests it moved some heavy elements' by next to nothing, and Bi's in Bi₂Se₃ by over half.", "The gradient at Pd is what is left of large parts that cancel. In our repeats of gradients over 0.3 × 10²¹ V/m² that passed our other checks, our DFT code's and VASP's sizes differed by over a quarter at 3 of 36 sites of Pd and 12 of 55 of Pt.", "The remaining notes are on the crystal's structure and ground state.", "r²SCAN puts grey tin, the reference for Sn, about 0.1 eV per atom too far below white tin, the metal (against the real difference in Mehl et al., arXiv:2010.07168). So a metal's formation energy can be about 0.1 eV too high for each Sn atom, as our fit to measured intermetallics also finds, with a wide scatter. That changes its energy above the hull only where elemental Sn is a competing phase."], "caution": "Some of these results are doubtful; see the notes after them.", "values": {"sites": {"Mg": {"Vzz_1e21_V_per_m2": -1.52, "asymmetry": 0.99, "isotope": "25Mg", "quadrupole_coupling_size_MHz": 7.31, "highest_NQR_line_MHz": 1.94}, "Pd": {"Vzz_1e21_V_per_m2": -1.11, "asymmetry": 0.68, "isotope": "105Pd", "quadrupole_coupling_size_MHz": 17.7, "highest_NQR_line_MHz": 4.94}, "Sn": {"Vzz_1e21_V_per_m2": 6.88, "asymmetry": 0.08}}}, "structure": {"cell": {"a": 4.152, "b": 9.991, "c": 8.324}, "sites": [["Mg", "4c", 0, 0.0664, 0.25], ["Pd", "4c", 0, 0.7796, 0.25], ["Sn", "8f", 0, 0.3579, 0.0473]], "relaxed_in": "r²SCAN", "starting_structure": "a guess, made by putting other elements into another crystal's structure, and relaxing or resizing it with learned potentials"}, "ground_state": {"method": "r²SCAN", "program": "our DFT code", "energy_above_hull_meV_per_atom": 92, "magnetic_order": "none"}, "notes_on_the_results": {"notes": ["At Pd and Sn, a coarser mesh of k-points may change the gradient by up to a quarter, or by 0.04 × 10²¹ V/m² where it is small.", "Where the asymmetry is near 1, Vzz's sign and axis say little."]}, "run_times": {"this_property": ["Our DFT code, r²SCAN single point with electric field gradients, 2 runs (8 atoms): 16 s (1,080 k-points) and 39 s (2,520 k-points) on 16 vCPUs (Intel Xeon)."]}}